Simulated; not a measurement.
{"material": "amorphous Hf₀.₉P₀.₁O₂.₀₅ on 4H-SiC", "family": "amorphous insulators on GaN and silicon carbide", "design": {"channel": "4H-SiC", "host": "Hf", "guest": "P", "share": 0.1, "nitrogen": 0}, "what": "one cell of amorphous Hf₀.₉P₀.₁O₂.₀₅", "formula": "Hf32O74P4", "method": "Quenched from the melt with the learned potential PET-MAD, which also gave the vibrations, and relaxed with its cell in r²SCAN (our DFT code). The gap with vibrations is from one snapshot, so its difference from the gap at rest is noisy. A gap is at Γ. It passes over one filled level for every 20 anions, and up to as many empty ones that are spread over fewer than ten atoms. The optical permittivity is from r²SCAN in VASP.", "check_against_measurements": {"summary": "Barriers for holes were compared with 18 photoemission values from three groups, mostly of simple oxides on GaN. A change of insulator within one group's values was 0.63 eV off, against 1.03 eV for predicting no change, but among the metal oxides alone it was hardly better than predicting no change. Barriers for electrons failed the same check (1.6 eV off, no better than no change), and oxynitrides, the interface's own dipole and the other properties are unchecked.", "properties": {"barrier for holes": {"bar": "missed, with an error in a change of 0.63 eV, where 0.5 was allowed and predicting no change gives 1.03", "least_change_taken_as_resolved": "0.65 eV"}}, "failed": {"barrier for electrons": "an error in a change of 1.63 eV, against a bar of 0.50 and 1.60 for predicting no change"}}, "known_limit": "Against 12 measured cases on GaN and SiC, ten of this method's conduction edges were within about 0.8 eV, as often high as low. MgO's was about 3 eV too low, and that of an oxide of Al and Ti 1.5 eV too high. So a change in the barrier for electrons between insulators was no better than predicting none.", "caveats": ["By our own rule, a cell is partly crystallised if its cations' strongest Bragg peak is over half a perfect crystal's. Glassy ones have 0.15 to 0.4 of it, and some lie between.", "The hybrid's gaps of these glasses can miss those of real films by about 2 eV either way. Silica's is 9.9 eV against a measured 8.9 (Afanas'ev and Stesmans, 2000), and MgO's barriers on GaN are 2.3 eV for holes and 0.1 for electrons, against a measured 1.2 and 2.8 (Supardan and colleagues, 2019)."], "quench_ps": 13.8, "partly_crystallised": false, "density_g_cm3": 7.637, "optical_permittivity_zz": 3.669, "gap_ev": {"r2scan": 4.566, "hse06": 5.651, "dielectric_dependent_pbe0": 6.625, "dielectric_dependent_pbe0_with_vibrations": 6.294}, "cations": {"Hf": {"anions_around": 6.094, "median_bond_angstrom": 2.097}, "P": {"anions_around": 4.0, "median_bond_angstrom": 1.539}}, "largest_force_left_ev_angstrom": 0.033, "structure_from_learned_potential": {"lattice_angstrom": [[11.526, 0.0, 0.0], [0.0, 11.526, 0.0], [0.0, 0.0, 11.526]], "sites_fractional": [["Hf", 0.2864, 0.6302, 0.5711], ["O", 0.2285, 0.3455, 0.5694], ["O", 0.7461, 0.9425, 0.3701], ["P", 0.7216, 0.5719, 0.9355], ["O", 0.3786, 0.1551, 0.6336], ["P", 0.8021, 0.0525, 0.6149], ["O", 0.282, 0.1022, 0.8889], ["O", 0.4246, 0.9938, 0.5023], ["O", 0.616, 0.5774, 0.6014], ["O", 0.4742, 0.6507, 0.1102], ["O", 0.9871, 0.851, 0.4323], ["O", 0.9715, 0.3869, 0.8156], ["O", 0.7469, 0.8662, 0.1486], ["Hf", 0.3174, 0.5256, 0.8731], ["O", 0.9429, 0.6864, 0.7663], ["Hf", 0.5699, 0.7065, 0.7228], ["O", 0.1108, 0.7045, 0.5517], ["P", 0.6526, 0.4529, 0.5828], ["O", 0.3367, 0.8481, 0.845], ["O", 0.3739, 0.0653, 0.2592], ["Hf", 0.251, 0.5782, 0.1543], ["O", 0.2578, 0.9764, 0.6443], ["O", 0.9774, 0.0931, 0.9425], ["O", 0.8926, 0.6353, 0.5629], ["O", 0.2206, 0.7319, 0.218], ["Hf", 0.9448, 0.6435, 0.1753], ["O", 0.2084, 0.5723, 0.4169], ["Hf", 0.2019, 0.1102, 0.2996], ["O", 0.5764, 0.3474, 0.2225], ["Hf", 0.2748, 0.406, 0.401], ["O", 0.5483, 0.7845, 0.3438], ["O", 0.4529, 0.6294, 0.8492], ["O", 0.2766, 0.6476, 0.9971], ["Hf", 0.9492, 0.2024, 0.8171], ["Hf", 0.9992, 0.4572, 0.9878], ["O", 0.9005, 0.1214, 0.6733], ["Hf", 0.2164, 0.9578, 0.8175], ["Hf", 0.9846, 0.3604, 0.2544], ["O", 0.4229, 0.7173, 0.6283], ["O", 0.0964, 0.3952, 0.382], ["O", 0.9889, 0.2993, 0.0725], ["O", 0.3867, 0.4163, 0.0043], ["Hf", 0.7488, 0.1057, 0.3255], ["O", 0.5697, 0.3673, 0.6418], ["O", 0.2386, 0.104, 0.4715], ["Hf", 0.4778, 0.0167, 0.1257], ["Hf", 0.6307, 0.7342, 0.2073], ["O", 0.8733, 0.481, 0.1542], ["O", 0.2789, 0.2699, 0.2738], ["O", 0.7734, 0.1195, 0.5023], ["Hf", 0.3713, 0.2412, 0.9251], ["Hf", 0.4022, 0.3272, 0.614], ["O", 0.096, 0.4951, 0.1532], ["Hf", 0.6526, 0.1381, 0.8441], ["O", 0.0619, 0.8705, 0.7462], ["O", 0.1114, 0.2181, 0.7579], ["Hf", 0.7328, 0.4301, 0.2964], ["O", 0.03, 0.6536, 0.3231], ["O", 0.3094, 0.7775, 0.457], ["O", 0.3836, 0.4903, 0.5286], ["O", 0.8889, 0.4643, 0.3751], ["Hf", 0.9908, 0.1264, 0.1086], ["Hf", 0.0203, 0.5442, 0.4641], ["O", 0.8376, 0.5074, 0.9145], ["O", 0.7825, 0.2341, 0.8698], ["O", 0.8092, 0.7058, 0.2678], ["O", 0.3432, 0.9079, 0.0754], ["O", 0.9994, 0.8225, 0.1577], ["Hf", 0.151, 0.7762, 0.3838], ["Hf", 0.7009, 0.8744, 0.984], ["O", 0.6591, 0.4246, 0.4524], ["O", 0.6402, 0.5579, 0.2245], ["O", 0.1487, 0.0607, 0.1268], ["O", 0.048, 0.1959, 0.2722], ["O", 0.5785, 0.8107, 0.8717], ["Hf", 0.145, 0.3797, 0.7273], ["O", 0.5461, 0.8516, 0.0899], ["Hf", 0.4535, 0.2309, 0.2758], ["Hf", 0.5109, 0.4807, 0.1217], ["O", 0.8429, 0.9271, 0.6043], ["Hf", 0.1759, 0.8847, 0.1283], ["O", 0.4392, 0.182, 0.0771], ["Hf", 0.9909, 0.7926, 0.8964], ["O", 0.5112, 0.2256, 0.8367], ["O", 0.1558, 0.4461, 0.9112], ["O", 0.7334, 0.6787, 0.0164], ["O", 0.9993, 0.6419, 0.0027], ["Hf", 0.4804, 0.829, 0.4945], ["O", 0.3641, 0.4813, 0.2428], ["O", 0.6252, 0.0363, 0.9826], ["Hf", 0.8742, 0.8721, 0.2881], ["O", 0.6079, 0.8264, 0.6092], ["O", 0.8505, 0.8821, 0.9058], ["O", 0.7714, 0.4284, 0.6382], ["O", 0.6941, 0.0581, 0.6956], ["O", 0.3287, 0.3594, 0.7823], ["O", 0.6309, 0.4892, 0.9845], ["O", 0.7018, 0.6102, 0.8083], ["Hf", 0.8884, 0.5281, 0.7168], ["O", 0.2335, 0.5597, 0.7226], ["O", 0.8766, 0.0444, 0.2151], ["Hf", 0.9661, 0.7943, 0.6085], ["O", 0.4282, 0.2899, 0.4357], ["O", 0.0276, 0.4676, 0.6245], ["O", 0.8156, 0.2727, 0.2749], ["P", 0.3235, 0.0571, 0.5628], ["O", 0.1687, 0.933, 0.3047], ["O", 0.1286, 0.8814, 0.9597], ["Hf", 0.428, 0.7689, 0.9703], ["O", 0.5904, 0.1049, 0.2532]]}, "structure_after_r2scan": {"lattice_angstrom": [[11.576, -0.038, 0.26], [-0.038, 11.575, 0.129], [0.26, 0.129, 11.398]], "sites_fractional": [["Hf", 0.2892, 0.6284, 0.5656], ["O", 0.2305, 0.3446, 0.5732], ["O", 0.7432, 0.9365, 0.3727], ["P", 0.7167, 0.5759, 0.9319], ["O", 0.3778, 0.1557, 0.631], ["P", 0.8043, 0.0499, 0.621], ["O", 0.2814, 0.1023, 0.8875], ["O", 0.4296, 0.0021, 0.492], ["O", 0.6213, 0.5828, 0.5976], ["O", 0.4398, 0.6381, 0.1061], ["O", 0.9874, 0.853, 0.4349], ["O", 0.9661, 0.3858, 0.8216], ["O", 0.7522, 0.8659, 0.1455], ["Hf", 0.3136, 0.5251, 0.8738], ["O", 0.9479, 0.684, 0.7699], ["Hf", 0.5693, 0.7082, 0.7186], ["O", 0.1137, 0.7051, 0.5532], ["P", 0.6572, 0.4588, 0.579], ["O", 0.3393, 0.8503, 0.8435], ["O", 0.3729, 0.0611, 0.2578], ["Hf", 0.2586, 0.5856, 0.1563], ["O", 0.2647, 0.9721, 0.6398], ["O", 0.9671, 0.0967, 0.9501], ["O", 0.8945, 0.6363, 0.5663], ["O", 0.2226, 0.7376, 0.2163], ["Hf", 0.9538, 0.639, 0.1833], ["O", 0.2093, 0.5697, 0.4147], ["Hf", 0.2015, 0.1108, 0.2998], ["O", 0.5783, 0.3453, 0.217], ["Hf", 0.2753, 0.402, 0.4007], ["O", 0.5518, 0.7784, 0.3489], ["O", 0.4504, 0.6302, 0.8457], ["O", 0.2623, 0.6487, 0.9903], ["Hf", 0.9431, 0.2029, 0.819], ["Hf", 0.9926, 0.4593, 0.9893], ["O", 0.8998, 0.1222, 0.6746], ["Hf", 0.2208, 0.9593, 0.8156], ["Hf", 0.9892, 0.3593, 0.2594], ["O", 0.4252, 0.7129, 0.6225], ["O", 0.097, 0.3922, 0.3863], ["O", 0.9955, 0.3028, 0.0791], ["O", 0.3823, 0.4138, 0.0041], ["Hf", 0.7476, 0.1005, 0.3294], ["O", 0.5694, 0.3734, 0.6373], ["O", 0.2401, 0.1063, 0.4714], ["Hf", 0.4803, 0.0101, 0.1256], ["Hf", 0.6416, 0.7335, 0.2126], ["O", 0.87, 0.4802, 0.1509], ["O", 0.2839, 0.266, 0.2734], ["O", 0.7756, 0.1129, 0.5053], ["Hf", 0.369, 0.2403, 0.9267], ["Hf", 0.4039, 0.3282, 0.6138], ["O", 0.0934, 0.5027, 0.1591], ["Hf", 0.6461, 0.1403, 0.8478], ["O", 0.0667, 0.87, 0.745], ["O", 0.1069, 0.2187, 0.7616], ["Hf", 0.7353, 0.4309, 0.2834], ["O", 0.0328, 0.6618, 0.3307], ["O", 0.3122, 0.7796, 0.4528], ["O", 0.3845, 0.4889, 0.5227], ["O", 0.8936, 0.4719, 0.3668], ["Hf", 0.9944, 0.1306, 0.1131], ["Hf", 0.0213, 0.5423, 0.4642], ["O", 0.8326, 0.5116, 0.9158], ["O", 0.7749, 0.2346, 0.8719], ["O", 0.8107, 0.7028, 0.2712], ["O", 0.3465, 0.9084, 0.0711], ["O", 0.0027, 0.8197, 0.1594], ["Hf", 0.1546, 0.7799, 0.3853], ["Hf", 0.7007, 0.87, 0.9812], ["O", 0.668, 0.4339, 0.4471], ["O", 0.6334, 0.5581, 0.2152], ["O", 0.1508, 0.065, 0.1243], ["O", 0.0488, 0.1951, 0.2783], ["O", 0.5781, 0.8092, 0.8705], ["Hf", 0.1433, 0.381, 0.7307], ["O", 0.5461, 0.8377, 0.0961], ["Hf", 0.4578, 0.2237, 0.2755], ["Hf", 0.5046, 0.4778, 0.1215], ["O", 0.846, 0.9258, 0.6137], ["Hf", 0.1765, 0.8894, 0.1256], ["O", 0.4446, 0.1763, 0.073], ["Hf", 0.9936, 0.7925, 0.8969], ["O", 0.5067, 0.2267, 0.8286], ["O", 0.1505, 0.4465, 0.9115], ["O", 0.7227, 0.6799, 0.0138], ["O", 0.9947, 0.642, 0.0052], ["Hf", 0.4793, 0.8342, 0.4945], ["O", 0.3607, 0.4759, 0.2451], ["O", 0.6211, 0.0297, 0.9841], ["Hf", 0.877, 0.8693, 0.2926], ["O", 0.6026, 0.8364, 0.6088], ["O", 0.852, 0.8783, 0.9007], ["O", 0.7722, 0.4326, 0.6366], ["O", 0.695, 0.0547, 0.7052], ["O", 0.3254, 0.3588, 0.7837], ["O", 0.6227, 0.4924, 0.9775], ["O", 0.7056, 0.6163, 0.8026], ["Hf", 0.8856, 0.5296, 0.7203], ["O", 0.2361, 0.5585, 0.7212], ["O", 0.8815, 0.0422, 0.2227], ["Hf", 0.9694, 0.7929, 0.6126], ["O", 0.43, 0.2886, 0.4336], ["O", 0.0286, 0.4691, 0.6279], ["O", 0.8152, 0.2721, 0.2781], ["P", 0.3274, 0.0601, 0.5581], ["O", 0.1676, 0.9358, 0.3034], ["O", 0.1268, 0.886, 0.9591], ["Hf", 0.4261, 0.7671, 0.9679], ["O", 0.5922, 0.1, 0.2555]]}, "run_times": ["r²SCAN and HSE06 on the channel's crystal in our DFT code (8 atoms): 8 s on 16 vCPUs (Intel Xeon).", "melt, quench and vibrations of the glass with PET-MAD, 6 runs (110 atoms): 2,249 to 2,726 s each on 4 vCPUs (AMD EPYC).", "r²SCAN relaxation of the glass in our DFT code, 6 runs (110 atoms): 255 to 842 s each on 16 vCPUs (AMD EPYC).", "levels of the glass in our DFT code, once with HSE06 and twice with dielectric-dependent PBE0, 6 runs (110 atoms): 584 to 987 s each on 16 vCPUs (AMD EPYC, Intel Xeon).", "melt and quench of the insulator on the channel with PET-MAD, 10 runs (290 atoms): 772 to 2,811 s each on 16 vCPUs (AMD EPYC, Intel Xeon).", "r²SCAN relaxation of the stack in our DFT code, 10 runs (386 atoms): 265 to 628 s each on 16 vCPUs (AMD EPYC, Intel Xeon)."]}